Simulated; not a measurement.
{"formula": "Ag4Au8Si", "space_group": "Pmm2", "property": "Bader charges", "method": {"name": "r²SCAN, with Bader's analysis of the density", "program": "our DFT code", "known_error": "In our tests on over 100 crystals, our DFT code's and VASP's mean charges of an element differed by 0.01 e in the median, and by about 0.3 e at most, in perchlorates, where our DFT code's match a calculation with all the electrons."}, "notes": ["Sites are numbered by element in the order of the structure's list, and are given only where an element's atoms differ by 0.05 e or more.", "A Bader charge is not an oxidation state: in a salt it's usually smaller, and in an alloy it also counts how the atoms share the space.", "Our own script averages the atoms' charges, and gives any maximum of the density on a bond between two like atoms of a non-metal or metalloid to those atoms.", "Electrons between the atoms, as in an electride, count as an atom's unless the density has a maximum there.", "The values leave out spin–orbit coupling."], "structure": {"cell": {"a": 4.086, "b": 4.099, "c": 14.14}, "sites": [["Ag", "1a", 0, 0, 0], ["Ag", "1b", 0, 0.5, 0.4411], ["Ag", "1c", 0.5, 0, 0.1473], ["Ag", "1d", 0.5, 0.5, 0.593], ["Au", "1a", 0, 0, 0.2946], ["Au", "1a", 0, 0, 0.5841], ["Au", "1b", 0, 0.5, 0.1461], ["Au", "1b", 0, 0.5, 0.8465], ["Au", "1c", 0.5, 0, 0.4422], ["Au", "1c", 0.5, 0, 0.8461], ["Au", "1d", 0.5, 0.5, 0.002], ["Au", "1d", 0.5, 0.5, 0.293], ["Si", "1a", 0, 0, 0.7484]], "relaxed_in": "r²SCAN", "starting_structure": "a calculated one from the Alexandria database"}, "values": {"mean_charges_e": {"Ag": 0.26, "Au": -0.28, "Si": 1.2}, "charges_of_unlike_sites_e": {"Ag1": 0.23, "Ag2": 0.25, "Ag3": 0.27, "Ag4": 0.29, "Au1": -0.1, "Au2": -0.61, "Au3": -0.15, "Au4": -0.44, "Au5": -0.18, "Au6": -0.45, "Au7": -0.2, "Au8": -0.11}, "mean_basin_volumes_Å3": {"Ag": 16.5, "Au": 19.7, "Si": 12.9}}, "ground_state": {"method": "r²SCAN", "program": "our DFT code", "energy_above_hull_meV_per_atom": 51, "magnetic_order": "none"}, "run_times": {"this_property": ["Our DFT code, r²SCAN single point with Bader charges (13 atoms, 420 k-points): 43 s on 16 vCPUs (Intel Xeon)."]}}